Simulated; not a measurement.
{"formula": "Au7Al3", "space_group": "P6_3mc", "property": "electric field gradients and quadrupole couplings", "method": {"name": "r²SCAN", "program": "dft", "known_error": "These runs use's own PAW data, which differ from the ground state's."}, "notes": ["The gradients are for atoms at rest. Vzz is the tensor's principal value of largest size. A coupling is the size of eQVzz/h, for the isotope's tabulated quadrupole moment Q (Stone, IAEA, INDC(NDS)-0833, 2021). A site's number counts its element's sites in the structure's order.", "Spin–orbit coupling is left out, which can move the gradients at and beside Au. In our tests it moved some heavy elements' by next to nothing, and Bi's in Bi₂Se₃ by over half."], "caution": "Some of these results are doubtful; see the notes after them.", "values": {"sites": {"Au1": {"Vzz_1e21_V_per_m2": -8.17, "asymmetry": 0.0, "Vzz_axis": "along c", "isotope": "197Au", "quadrupole_coupling_size_MHz": 108, "highest_NQR_line_MHz": 54.0}, "Au2": {"Vzz_1e21_V_per_m2": 27.4, "asymmetry": 0.31, "Vzz_axis": "at 39° to its shortest bond (to Al)", "isotope": "197Au", "quadrupole_coupling_size_MHz": 363, "highest_NQR_line_MHz": 184}, "Au3": {"Vzz_1e21_V_per_m2": -12.8, "asymmetry": 0.16, "Vzz_axis": "at right angles to c (towards a neighbouring Au)", "isotope": "197Au", "quadrupole_coupling_size_MHz": 169, "highest_NQR_line_MHz": 85.1}, "Al": {"Vzz_1e21_V_per_m2": 0.56, "asymmetry": 0.39, "isotope": "27Al", "quadrupole_coupling_size_MHz": 1.98, "highest_NQR_line_MHz": 0.577}}}, "structure": {"cell": {"a": 8.333, "c": 5.873}, "sites": [["Au", "2b", "1/3", "2/3", 0], ["Au", "6c", 0.1114, 0.8886, 0.3144], ["Au", "6c", 0.4669, 0.5331, 0.362], ["Al", "6c", 0.2058, 0.7942, 0.6925]], "relaxed_in": "r²SCAN", "starting_structure": "a calculated one from the Alexandria database"}, "ground_state": {"method": "r²SCAN", "program": "dft", "energy_above_hull_meV_per_atom": 21, "magnetic_order": "none"}, "notes_on_the_results": {"notes": ["At Au1, a coarser mesh of k-points changes the gradient by 9%.", "At Au3, a coarser mesh of k-points changes the gradient by 5%.", "By Löwdin's projections in the DFT code, Au1's d orbitals hold 9.67 electrons, and dxy + dx²−y² − (dxz + dyz)/2 − dz² is +0.05, with z along the axis of Vzz; Au2's d orbitals hold 9.68 electrons, and dxy + dx²−y² − (dxz + dyz)/2 − dz² is −0.07, with z along the axis of Vzz; Au3's d orbitals hold 9.66 electrons, and dxy + dx²−y² − (dxz + dyz)/2 − dz² is +0.03, with z along the axis of Vzz. These counts move charge from anions to cations, so they compare only between sites with like neighbours, and to about 0.03 electron. A positive imbalance makes Vzz more positive, but uneven p orbitals, which aren't counted, often outweigh it.", "The gradient at Au1, Au2 and Au3 is less sure than the known error says. Those of linear gold(I) were 11 to 38% too small, and those of square-planar gold(III) up to 1.9 mm/s off, most of all where the measured one is near zero.", "At Al, a coarser mesh of k-points may change the gradient by up to a quarter, or by 0.04 × 10²¹ V/m² where it is small."]}, "run_times": {"this_property": ["r²SCAN single point with electric field gradients (20 atoms, 704 k-points): 2.2 min on 4 vCPUs (Intel Xeon).", "r²SCAN single point with electric field gradients on a coarser k-mesh as a check (20 atoms, 324 k-points): 75 s on 4 vCPUs (Intel Xeon).", "r²SCAN single point (20 atoms, 324 k-points): 17 s on 16 vCPUs (AMD EPYC).", "Together these used 18 vCPU-minutes."]}}